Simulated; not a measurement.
{"formula": "Ba4YCo3O12", "space_group": "C2/m", "property": "relaxed structure and formation energy", "method": {"name": "r²SCAN", "program": "dft", "known_error": "On oxides and halides in our tests, it missed measured formation enthalpies by 0.07 eV per atom and volumes by 1% on average. Its competing phases and elements may have used any of our builds. Put on one zero, their energies agreed within 0.13 meV per atom in nine of ten, but about one magnetic run in fifty ended in another state."}, "notes": ["A learned potential took the relaxation's first steps, and DFT finished it. No distortion of lower symmetry was looked for, except any that an order of spins or orbitals brings, so the crystal may be unstable against one.", "The hull is built from a list of measured and predicted phases of these elements, in the same method. Most of those were relaxed by a learned potential and then loosely by DFT, which in a few left the potential's cell as it was.", "In our tests the cohesive energies of 22 transition metals missed by 0.4 eV per atom on average, and a compound carries its elements' errors in proportion.", "The states at the Fermi level are averaged over about 0.1 eV.", "A label such as Ba1 counts that element's sites, in the structure's order.", "Without a U, r²SCAN can turn an insulating oxide or halide with moments into a metal.", "r²SCAN can give a metal moments that are too large, or that the real one lacks, and can choose the wrong order."], "caution": "Some of these results are doubtful; see the notes after them.", "values": {"formation_energy_eV_per_atom": -2.319, "energy_above_hull_meV_per_atom": 5, "cohesive_energy_eV_per_atom": 5.35, "band_gap_eV": 0.0, "states_at_fermi_level_per_eV_per_atom": 0.29, "unenhanced_sommerfeld_coefficient_mJ_per_K2_per_mol_of_atoms": 0.67, "density_g_per_cm3": 6.21, "volume_Å3_per_atom": 13.46, "magnetic_order": "ferromagnetic", "kind_of_order_is_decided_in_this_method": false, "net_moment_μB_per_formula_unit": 4.0, "dimensions_of_bonding": 3, "is_polar": false, "nearest_neighbours_Å": {"Co–O": 1.81, "Y–O": 2.19, "Ba–O": 2.88}, "neighbours": {"Ba1 and Ba2": "12 O at 2.88 to 3.03 Å", "Y": "6 O (4 at 2.19 and 2 at 2.20 Å) [YO₆ octahedron]", "Co1 and Co2": "6 O at 1.81 to 1.92 Å [CoO₆ octahedron, angles 80 to 96°]", "O1 and O3": "1 Co at 1.81 to 1.82 Å, 1 Y at 2.19 to 2.20 Å and 4 Ba at 2.88 to 3.03 Å", "O2 and O4": "2 Co at 1.85 to 1.92 Å (81° apart) and 4 Ba at 2.88 to 2.92 Å"}, "shortest_distances_of_other_pairs_Å": {"Co–Co": 2.45, "Ba–Co": 3.44, "Ba–Y": 3.57, "Ba–Ba": 3.93}, "lowest_mixture_of_other_formulas": [{"formula": "BaCoO3", "space_group": "P6_3/mmc", "share_of_atoms": 0.625, "formation_energy_eV_per_atom": -2.052, "structure_is_from": "the Materials Project"}, {"formula": "Ba2CoO4", "space_group": "P2_1/c", "share_of_atoms": 0.175, "formation_energy_eV_per_atom": -2.293, "structure_is_from": "the Materials Project"}, {"formula": "Y2O3", "space_group": "Ia-3", "share_of_atoms": 0.125, "formation_energy_eV_per_atom": -3.871, "structure_is_from": "the Materials Project"}, {"formula": "BaO2", "space_group": "I4/mmm", "share_of_atoms": 0.075, "formation_energy_eV_per_atom": -2.087, "structure_is_from": "the Materials Project"}], "energy_above_that_mixture_meV_per_atom": 5}, "structure": {"cell": {"a": 9.964, "b": 5.749, "c": 9.98, "beta": 109.61}, "sites": [["Ba", "4i", 0.1292, 0, 0.3875], ["Ba", "4i", 0.2861, 0, 0.8585], ["Y", "2a", 0, 0, 0], ["Co", "2d", 0, 0.5, 0.5], ["Co", "4i", 0.4138, 0, 0.2392], ["O", "4i", 0.2252, 0, 0.1362], ["O", "4i", 0.3972, 0, 0.626], ["O", "8j", 0.0448, 0.269, 0.8647], ["O", "8j", 0.113, 0.2839, 0.6247]], "relaxed_in": "r²SCAN", "before_relaxation": {"source": "a guess, made by putting other elements into another crystal's structure, and relaxing or resizing it with learned potentials", "space_group": "C2/m", "cell": {"a": 9.958, "b": 5.753, "c": 9.996, "beta": 109.87}, "sites": [["Ba", "4i", 0.1306, 0, 0.3883], ["Ba", "4i", 0.2847, 0, 0.8559], ["Y", "2a", 0, 0, 0], ["Co", "2d", 0, 0.5, 0.5], ["Co", "4i", 0.415, 0, 0.2379], ["O", "4i", 0.2251, 0, 0.137], ["O", "4i", 0.3957, 0, 0.6271], ["O", "8j", 0.0442, 0.2691, 0.8655], ["O", "8j", 0.1117, 0.2836, 0.6258]]}}, "notes_on_the_results": {"notes": ["The crystal's structure is within 0.1 Å of space group R-3m.", "Through its 12 O, Ba1 shares faces with 7 Ba, 1 Y and 6 Co, and corners with 9 Ba and 3 Co. Through its 12 O, Ba2 shares faces with 7 Ba, 3 Y and 4 Co, and corners with 9 Ba and 3 Co. Through its 6 O, Y shares faces with 8 Ba, and corners with 6 Co. Through its 6 O, Co1 shares faces with 6 Ba and 2 Co, and corners with 6 Ba. Through its 6 O, Co2 shares faces with 7 Ba and 1 Co, and corners with 3 Ba and 3 Y.", "The formation energy is relative to bcc Ba, hcp Y (ferromagnetic in r²SCAN, unlike the real metal; the moments lower that metal by about 40 meV per Y atom), ferromagnetic fcc Co (lower in r²SCAN than its usual form) and O₂ molecules.", "No other structure of this formula was found to lie lower.", "The magnetic order is undecided, since the lowest states are too close to rank with confidence."]}, "run_times": {"relaxation_and_ground_state": ["The learned potential PET-OMat, first guess at the structure, which DFT may not use (20 atoms): 13 s on 4 vCPUs (AMD EPYC).", "r²SCAN single point (20 atoms, 32 k-points, spin-polarised): 28 s on 4 vCPUs (AMD EPYC).", "r²SCAN single point, 24 runs (light settings): from 6 s (20 atoms, 108 k-points) to 61 s (40 atoms, 54 k-points, spin-polarised) on 16 vCPUs, summing to 12 min.", "r²SCAN relaxation, 5 runs (spin-polarised): from 39 s (20 atoms, 375 k-points, 2 steps) to 3.6 min (40 atoms, 84 k-points, 8 steps) on 16 vCPUs, summing to 9.4 min.", "r²SCAN single point with band energies, 2 runs (20 atoms, 480 k-points, spin-polarised): 76 s (bands at 237 k-points) and 98 s (bands at 44 k-points) on 16 vCPUs.", "Together these used 6.6 vCPU-hours."]}}